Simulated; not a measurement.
{"formula": "Ni6In2C", "space_group": "P4/mmm", "property": "magnetic ground state among collinear orders", "method": {"name": "r²SCAN", "program": "dft", "known_error": "On metals of V to Ni other than oxides and halides in our tests, it told rightly whether a magnet has a net moment or is an antiferromagnet in 82 of 96, made strong magnets' net moments 14% too large on average, and gave moments to 13 of 22 that have no magnetic order. Its competing phases and elements may have used any of our builds. Put on one zero, their energies agreed within 0.13 meV per atom in nine of ten, but about one magnetic run in fifty ended in another state."}, "notes": ["The moments are spins alone, and a site's is that within a sphere whose radius is about 0.4 of its atom's shortest bond.", "A label such as Ni1 counts that element's sites, in the structure's order.", "Moments that are too large can reverse the polarisation's sign, as they do in iron.", "In our tests r²SCAN made most magnetic metals' net moments too large, a few by over half. A weak moment can be several times too large, and even a large one may not be real."], "caution": "Some of these results are doubtful; see the notes after them.", "structure": {"cell": {"a": 3.81, "c": 7.398}, "sites": [["Ni", "2e", 0, 0.5, 0.5], ["Ni", "2f", 0, 0.5, 0], ["Ni", "2g", 0, 0, 0.254], ["In", "2h", 0.5, 0.5, 0.2603], ["C", "1a", 0, 0, 0]], "relaxed_in": "r²SCAN", "starting_structure": "a calculated one from the Materials Project"}, "values": {"magnetic_order": "ferromagnetic", "kind_of_order_is_decided_in_this_method": false, "net_moment_μB_per_formula_unit": 0.99, "magnetisation_T": 0.11, "site_moments_μB": {"Ni1": 0.29, "Ni2": 0.06, "Ni3": 0.17, "C": 0.03}, "spin_polarisation_at_fermi_level_percent": -22, "list_of_orders": [{"order": "parallel spins", "energy_meV_per_magnetic_atom": 0}, {"order": "no moments", "energy_meV_per_magnetic_atom": 3.6}]}, "ground_state": {"method": "r²SCAN", "program": "dft", "energy_above_hull_meV_per_atom": 50}, "notes_on_the_results": {"notes": ["By their coarse meshes of k-points, the list's energies can be several meV off.", "The polarisation is averaged over about 0.1 eV, and is negative since it favours the minority spin.", "The crystal lies 50 meV per atom above another structure of this formula, one built by analogy with a form of Ni₆In₂N, in space group Fm-3m.", "The magnetic order is undecided, since the lowest states are too close to rank with confidence. One of them has no moments, and the values are for another. DFT often gives a metal weak moments that the real one lacks, so this one's may not be real.", "This is the lowest state found from 14 collinear starts. The list's distances and energies, per magnetic atom, are from rougher runs with fewer k-points, on the structure relaxed from parallel spins. With the full k-points, and relaxed only where that promised a gain, the best other state lies 2.4 meV per magnetic atom higher. The atoms that count as magnetic here are 2/3 of the Ni."]}}